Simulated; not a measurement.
{"formula": "Rb5Li6B11O22", "space_group": "C2", "property": "relaxed structure and ground state", "method": {"name": "r²SCAN+D3", "program": "dft", "in_general": "The crystal is relaxed with density functional theory in a plane-wave PAW code, using r²SCAN+D3, with spin. That is r²SCAN, a meta-GGA functional, with the D3(BJ) correction for dispersion forces. DFT starts from a learned potential's guess (PET-MAD or PET-OMat) where that lies near the starting structure, and from the starting structure too where the guess goes far. A few collinear magnetic orders are tried wherever a moment survives, and the relaxation keeps the starting symmetry unless such an order lowers it. All this is at 0 K, for perfectly ordered crystals, without zero-point energy, spin–orbit coupling or a Hubbard U. D3 adds an attraction between pairs of atoms, whose strength goes by their elements and their numbers of neighbours. It is used with Becke–Johnson damping and without its three-body term. D4 has one, but its pair terms differ too, since they depend on charges and have other fitted numbers. In the binding between layers, chains or molecules, that difference outweighed the triples in about half of 38 crystals that we compared. For some elements the pairs' strength can change abruptly with the number of neighbours, which put steps of up to 75 meV per atom in the energies of their measured crystals as we scaled the cells. Such steps turned up with Cr, Mn, Fe, Co, Ni, Ge, Mo, Tc, Ru, Pd, In, Sn, W, Re, Tl and Pb, though seldom with some of them."}, "structure": {"cell": {"a": 11.543, "b": 7.093, "c": 13.618, "beta": 106.43}, "sites": [["Rb", "2a", 0, 0, 0], ["Rb", "4c", 0.1794, 0.1479, 0.7882], ["Rb", "4c", 0.2039, 0.3405, 0.4112], ["Li", "4c", 0.078, 0.5311, 0.596], ["Li", "4c", 0.2079, 0.313, 0.0449], ["Li", "4c", 0.2235, 0.6803, 0.7689], ["B", "2b", 0, 0.1575, 0.5], ["B", "4c", 0.0054, 0.8634, 0.4087], ["B", "4c", 0.0111, 0.7216, 0.7666], ["B", "4c", 0.0487, 0.4189, 0.1645], ["B", "4c", 0.1448, 0.5634, 0.9264], ["B", "4c", 0.16, 0.914, 0.3146], ["O", "2b", 0, 0.3463, 0.5], ["O", "2b", 0, 0.7554, 0.5], ["O", "4c", 0.0469, 0.0538, 0.5895], ["O", "4c", 0.0518, 0.5369, 0.246], ["O", "4c", 0.0628, 0.413, 0.9142], ["O", "4c", 0.0633, 0.7595, 0.6826], ["O", "4c", 0.0737, 0.8665, 0.2233], ["O", "4c", 0.1158, 0.7164, 0.8608], ["O", "4c", 0.1313, 0.8863, 0.4057], ["O", "4c", 0.1413, 0.3128, 0.1593], ["O", "4c", 0.2323, 0.4832, 0.6848], ["O", "4c", 0.2505, 0.0583, 0.001]], "relaxed_in": "r²SCAN+D3", "starting_structure": "a measured one from the Crystallography Open Database", "before_relaxation": {"space_group": "C2", "cell": {"a": 11.625, "b": 7.101, "c": 13.744, "beta": 106.87}, "sites": [["Rb", "2a", 0, 0, 0], ["Rb", "4c", 0.1758, 0.1466, 0.7871], ["Rb", "4c", 0.2034, 0.3501, 0.4114], ["Li", "4c", 0.0799, 0.5226, 0.5963], ["Li", "4c", 0.2077, 0.3151, 0.0458], ["Li", "4c", 0.2266, 0.6755, 0.7673], ["B", "2b", 0, 0.1541, 0.5], ["B", "4c", 0.0058, 0.8561, 0.4099], ["B", "4c", 0.0134, 0.7168, 0.7655], ["B", "4c", 0.048, 0.4195, 0.1646], ["B", "4c", 0.1471, 0.5635, 0.9269], ["B", "4c", 0.1573, 0.9113, 0.3168], ["O", "2b", 0, 0.3392, 0.5], ["O", "2b", 0, 0.7504, 0.5], ["O", "4c", 0.0457, 0.0479, 0.5894], ["O", "4c", 0.0498, 0.5354, 0.2453], ["O", "4c", 0.0629, 0.416, 0.9139], ["O", "4c", 0.0642, 0.7543, 0.6813], ["O", "4c", 0.0698, 0.8657, 0.225], ["O", "4c", 0.1184, 0.7156, 0.8587], ["O", "4c", 0.1306, 0.8768, 0.4061], ["O", "4c", 0.14, 0.3174, 0.1591], ["O", "4c", 0.2362, 0.4804, 0.6836], ["O", "4c", 0.2495, 0.0596, 0.0011]]}}, "values": {"volume_Å3_per_atom": 12.15, "density_g_per_cm3": 2.92, "formation_energy_eV_per_atom": -2.528, "band_gap_eV": 5.08, "least_direct_gap_eV": 5.21, "magnetic_order": "none"}, "measured": ["Measured at 153 K: a = 11.625 Å, b = 7.101 Å, c = 13.744 Å and β = 106.87° (Yang et al., Crystal Growth & Design, 2011; COD 4500907). The relaxed volume is 1.5% smaller. In the measured cell, the relaxed fractional coordinates put every atom within 0.09 Å of its measured place."], "notes_on_the_results": {"notes": ["Relaxed Rb₅Li₆B₁₁O₂₂: space group C2, 44 atoms in the primitive cell, 12.15 Å³ per atom, 2.92 g/cm³", "Neighbours: Rb1 and Rb2 have 10 O at 2.79 to 3.50 Å and 2 Li at 3.20 to 3.38 Å [more O from 3.78 Å]. Rb3 has 9 O at 2.69 to 3.34 Å and 1 Li at 3.03 Å [1 more O at 3.53 Å]. Li1 has 4 O at 1.88 to 2.09 Å [LiO₄, with angles of 70 to 148°]. Li2 has 5 O at 1.92 to 2.19 Å. Li3 has 4 O at 1.83 to 2.01 Å [LiO₄, with angles of 72 to 133°]. B1, B4, B5 and B6 have 3 O at 1.32 to 1.42 Å. B2 and B3 have 4 O at 1.45 to 1.49 Å. O1, O10, O11 and O12 have 1 B at 1.32 to 1.34 Å, 2 Li at 1.83 to 2.01 Å and 2 Rb at 2.85 to 3.21 Å. O2 and O6 have 2 B at 1.46 to 1.48 Å (118 to 121° apart) and 2 Li at 1.97 to 2.09 Å. O3, O4 and O9 have 2 B at 1.38 to 1.48 Å (116 to 123° apart) and 2 Rb (1 at 2.69 to 2.80 and 1 at 3.25 to 3.36 Å). O5 has 2 B at 1.40 and 1.42 Å (120° apart), 1 Li at 2.19 Å and 2 Rb at 3.10 and 3.31 Å. O7 has 2 B at 1.40 and 1.45 Å (115° apart) and 3 Rb (1 at 3.07, 1 at 3.29 and 1 at 3.50 Å). O8 has 2 B at 1.39 and 1.49 Å (124° apart), 2 Li at 2.01 and 2.19 Å and 2 Rb at 3.30 and 3.36 Å. The shortest Li–B distance is 2.37 Å, Li–Li 2.61 Å and Rb–B 3.21 Å.", "Formation energy: −2.528 eV per atom, from bcc Rb (space group Im-3m), bcc Li (space group Im-3m), α-rhombohedral B (space group R-3m) and O₂ molecules.", "Magnetism: no moments survive from a start with parallel spins.", "Band gap (r²SCAN+D3): 5.08 eV, indirect, from a point near k = (0, 0.67, 0) to Γ. The least direct gap is 5.21 eV, at Γ. Here k is in the reciprocal axes of the conventional cell."]}, "run_times": {"this_calculation": ["The learned potential PET-MAD, first guess at the structure, which DFT may not use (44 atoms): 37 s on 4 vCPUs (Intel Xeon).", "r²SCAN+D3 single point, 2 runs (44 atoms): 13 s (24 k-points, spin-polarised) and 20 s (72 k-points) on 16 vCPUs (AMD EPYC).", "r²SCAN+D3 relaxation (44 atoms, 24 k-points, 6 steps): 35 s on 16 vCPUs (Intel Xeon).", "r²SCAN+D3 single point with band energies, 2 runs (44 atoms, 24 k-points): 17 s (bands at 14 k-points) and 62 s (bands at 51 k-points) on 16 vCPUs (Intel Xeon).", "s-dftd3, D3 dispersion energies at several volumes (44 atoms): 2 s on 4 vCPUs (Intel Xeon).", "Together these used 42 vCPU-minutes."]}}